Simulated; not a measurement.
{"formula": "Ag2MgMnO4", "space_group": "P2/m", "property": "effective masses", "method": {"name": "r²SCAN+U without spin–orbit coupling or phonons, as the bare bands' conductivity masses, averaged over each edge's carriers at 300 K", "program": "The DFT code and BoltzTraP2 26.3.1", "known_error": "We have no test on magnets, whose masses depend strongly on the functional and the U."}, "notes": ["A carrier's mass is the harmonic mean over directions.", "The distance to the next band is the least at one k-point, among the states within 0.1 eV of the edge.", "The moments are held in their order, which a real crystal may have lost at 300 K. Another order, even of nearly the same energy, can halve or double a heavy mass.", "These masses can depend strongly on the U, and with the same U two codes differed by a quarter in one of our tests. Real carriers in such a crystal may hop as small polarons, which are left out.", "The remaining notes are on the crystal's structure and ground state.", "In our tests on oxides, the gap in r²SCAN with a U missed measured ones by 0.5 eV on average, and was about as often too wide as too narrow.", "r²SCAN+U can choose the wrong magnetic order, or give one to a crystal that really has none."], "caution": "Some of these results are doubtful; see the notes after them.", "values": {"electron_mass_mₑ": 1.6, "electron_masses_by_direction_mₑ": {"along b": 0.67, "at 6° from a": 3.9, "at 6° from the normal to the ab plane": 8.4}, "electron_density_of_states_mass_mₑ": 4.6, "effective_density_of_conduction_states_at_300_K_per_cm3": 2.5e+20, "distance_to_the_next_conduction_band_of_its_spin_eV": 0.75, "hole_mass_mₑ": 1.1, "hole_masses_by_direction_mₑ": {"along b": 0.55, "at 4° from [101]": 1.8, "at 8° from [10−1]": 3.6}, "hole_density_of_states_mass_mₑ": 1.6, "effective_density_of_valence_states_at_300_K_per_cm3": 5e+19, "distance_to_the_next_valence_band_of_its_spin_eV": 0.03}, "structure": {"cell": {"a": 5.199, "b": 2.969, "c": 6.406, "beta": 106.51}, "sites": [["Ag", "1a", 0, 0, 0], ["Ag", "1e", 0.5, 0.5, 0], ["Mg", "1f", 0, 0.5, 0.5], ["Mn", "1g", 0.5, 0, 0.5], ["O", "2m", 0.1333, 0, 0.338], ["O", "2n", 0.4085, 0.5, 0.661]], "relaxed_in": "r²SCAN+U (U = 1.7 eV on Mn)", "starting_structure": "a calculated one, made by putting other elements into a structure from the Materials Project or the Crystallography Open Database and relaxing it with the learned potential PET-OMat"}, "ground_state": {"method": "r²SCAN+U", "program": "dft", "energy_above_hull_meV_per_atom": 0, "magnetic_order": "antiferromagnetic"}, "notes_on_the_results": {"notes": ["The gap of these bands, 0.84 eV, is well under HSE06's, 1.69, but HSE06 can overstate the gaps of such compounds, so either may be the nearer.", "The magnetic cell is twice as large as the crystal's primitive cell. That folds the bands, so the next band can be the same one, brought from another wavevector."]}, "run_times": {"this_property": ["r²SCAN+U single point with band energies, 6 runs (16 atoms, 192 k-points, spin-polarised): from 14 s (bands at 1 k-point) to 51 s (bands at 320 k-points) on 16 vCPUs (AMD EPYC), summing to 3.5 min.", "BoltzTraP2, band interpolation and Boltzmann transport (16 atoms, 8 bands, 591 irreducible k-points): 7 s on 4 vCPUs (Intel Xeon).", "Together these used 56 vCPU-minutes."]}}